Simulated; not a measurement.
{"material": "Nb5B6", "structure_type": "space group Cmmm", "space_group": "Cmmm (65)", "method": "Plane-wave PAW DFT, on a perfect, fully ordered crystal. r²SCAN, PBEsol and RPBE each relaxed it at 0 K within its space group, and searched its primitive cell for a lower electronic or magnetic state. Each keeps its own lattice. The main method is r²SCAN, whose lattice and moments any further method takes, with no such search. Spin–orbit coupling is left out unless it's named. The linearised Boltzmann equation was solved with harmonic phonons and their couplings from density-functional perturbation theory. It leaves out thermal expansion, anharmonicity, defects, and scattering by other electrons or by spins. A mean resistivity is that of the mean conductivity. A mean free path is the Fermi surface's ρλ over the resistivity, unless it's weighted by the current.", "lab_check": "This method missed its lab check. At room temperature the main method differed from the measured phonon-limited resistivities of 10 compounds by a factor of 1.6 on average (7 too low). Studies of one compound can differ by 70%. It differed from 16 less certain values, most of which include defects' resistance, by a factor of 1.9 on average (15 too low).", "conventional_cell_by_method": {"r²SCAN": {"a_A": 3.1541, "b_A": 22.8018, "c_A": 3.3053}, "PBEsol": {"a_A": 3.1403, "b_A": 22.6864, "c_A": 3.2821}, "RPBE": {"a_A": 3.173, "b_A": 22.9452, "c_A": 3.3263}}, "primitive_cell_in_r²SCAN": {"vectors_A": [[1.5771, -11.4009, 0.0], [1.5771, 11.4009, 0.0], [0.0, 0.0, 3.3053]], "fractional_sites": [["Nb", 0.0, 0.0, 0.0], ["Nb", 0.6142, 0.3858, 0.0], ["Nb", 0.3858, 0.6142, 0.0], ["Nb", 0.8057, 0.1943, 0.5], ["Nb", 0.1943, 0.8057, 0.5], ["B", 0.7274, 0.2726, 0.0], ["B", 0.2726, 0.7274, 0.0], ["B", 0.9183, 0.0817, 0.5], ["B", 0.0817, 0.9183, 0.5], ["B", 0.5396, 0.4604, 0.5], ["B", 0.4604, 0.5396, 0.5]]}, "by_method": {"r²SCAN": {"resistivity_uohm_cm": {"295 K": {"along a": 10.9, "along b": 12.1, "along c": 13.8, "mean": 12.1}, "373 K": {"along a": 15.0, "along b": 16.7, "along c": 19.0, "mean": 16.7}, "673 K": {"along a": 30.3, "along b": 34.2, "along c": 38.1, "mean": 33.9}}, "at_295_K": {"mean_free_path_nm": {"along a": 10.7, "along b": 10.2, "along c": 10.1}, "current_weighted_mean_free_path_nm": {"along a": 11.4, "along b": 11.0, "along c": 11.1}}, "on_the_0_K_Fermi_surface": {"electron_phonon_coupling": 0.331, "transport_coupling": {"along a": 0.327, "along b": 0.342, "along c": 0.342}, "log_mean_phonon_meV": 36.0, "squared_plasma_energy_eV2": {"along a": 27.6, "along b": 25.9, "along c": 22.8}}}, "PBEsol": {"resistivity_uohm_cm": {"295 K": {"along a": 9.93, "along b": 11.1, "along c": 12.5, "mean": 11.1}, "373 K": {"along a": 13.7, "along b": 15.4, "along c": 17.3, "mean": 15.3}, "673 K": {"along a": 27.9, "along b": 31.6, "along c": 34.9, "mean": 31.2}}, "at_295_K": {"mean_free_path_nm": {"along a": 11.5, "along b": 10.9, "along c": 10.9}, "current_weighted_mean_free_path_nm": {"along a": 12.3, "along b": 11.7, "along c": 11.9}}, "on_the_0_K_Fermi_surface": {"electron_phonon_coupling": 0.301, "transport_coupling": {"along a": 0.297, "along b": 0.31, "along c": 0.31}, "log_mean_phonon_meV": 36.4, "squared_plasma_energy_eV2": {"along a": 27.4, "along b": 25.6, "along c": 22.6}}}, "RPBE": {"resistivity_uohm_cm": {"295 K": {"along a": 11.4, "along b": 12.7, "along c": 14.5, "mean": 12.8}, "373 K": {"along a": 15.7, "along b": 17.5, "along c": 19.9, "mean": 17.5}, "673 K": {"along a": 31.5, "along b": 35.7, "along c": 39.8, "mean": 35.3}}, "at_295_K": {"mean_free_path_nm": {"along a": 10.2, "along b": 9.77, "along c": 9.7}, "current_weighted_mean_free_path_nm": {"along a": 10.9, "along b": 10.5, "along c": 10.6}}, "on_the_0_K_Fermi_surface": {"electron_phonon_coupling": 0.319, "transport_coupling": {"along a": 0.315, "along b": 0.329, "along c": 0.33}, "log_mean_phonon_meV": 34.7, "squared_plasma_energy_eV2": {"along a": 25.6, "along b": 24.1, "along c": 21.0}}}, "r²SCAN with spin–orbit coupling": {"resistivity_uohm_cm": {"295 K": {"along a": 11.1, "along b": 12.3, "along c": 14.1, "mean": 12.4}, "373 K": {"along a": 15.3, "along b": 17.0, "along c": 19.3, "mean": 17.1}, "673 K": {"along a": 31.0, "along b": 34.8, "along c": 38.9, "mean": 34.6}}, "at_295_K": {"mean_free_path_nm": {"along a": 10.5, "along b": 10.2, "along c": 9.98}, "current_weighted_mean_free_path_nm": {"along a": 11.2, "along b": 10.9, "along c": 10.9}}, "on_the_0_K_Fermi_surface": {"electron_phonon_coupling": 0.332, "transport_coupling": {"along a": 0.328, "along b": 0.342, "along c": 0.344}, "log_mean_phonon_meV": 36.0, "squared_plasma_energy_eV2": {"along a": 27.2, "along b": 25.5, "along c": 22.5}}}}, "mean_resistivity_at_295_K": {"range_across_methods_as_percent_of_their_mean": 14.0, "over_copper's_in_the_same_functional": {"r²SCAN": 7.32, "PBEsol": 6.83, "RPBE": 6.84, "r²SCAN with spin–orbit coupling": 7.47}}, "convergence_in_r²SCAN_at_295_K": {"meshes": {"electrons": [20, 20, 16], "phonons": [5, 5, 4], "scattering": [20, 20, 16]}, "compared_with": "only a scattering mesh of half the divisions", "largest_change_of_the_resistivity_along_an_axis_percent": 1.1}, "run_times": ["r²SCAN relaxation of the crystal, with a search for lower electronic states, in the DFT code (11 atoms): 476 s on 32 vCPUs (Intel Xeon).", "PBEsol relaxation of the crystal, with a search for lower electronic states, in the DFT code (11 atoms): 433 s on 32 vCPUs (AMD EPYC 9755).", "RPBE relaxation of the crystal, with a search for lower electronic states, in the DFT code (11 atoms): 593 s on 32 vCPUs (Intel Xeon).", "phonons and phonon-limited resistivity in the DFT code, with no result as it passed its time limit, 2 runs: 43,204 s each on 32 vCPUs (AMD EPYC, Intel Xeon).", "r²SCAN phonons and phonon-limited resistivity, in the DFT code, 2 runs (11 atoms): 709 to 843 s each on one H100.", "PBEsol phonons and phonon-limited resistivity, in the DFT code (11 atoms): 26,578 s on 32 vCPUs (Intel Xeon).", "RPBE phonons and phonon-limited resistivity, in the DFT code (11 atoms): 24,443 s on 32 vCPUs (Intel Xeon).", "r²SCAN with spin–orbit coupling phonons and phonon-limited resistivity, in the DFT code, 2 runs (11 atoms): 6,706 to 6,847 s each on one H100.", "PBEsol phonons and phonon-limited resistivity, in the DFT code (11 atoms): 388 s on one H100.", "RPBE phonons and phonon-limited resistivity, in the DFT code (11 atoms): 323 s on one H100."]}